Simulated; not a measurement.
{"material": "amorphous Al₀.₈Be₀.₂O₁.₄ on GaN", "family": "amorphous insulators on GaN and silicon carbide", "design": {"channel": "GaN", "host": "Al", "guest": "Be", "share": 0.2, "nitrogen": 0}, "what": "band alignment of amorphous Al₀.₈Be₀.₂O₁.₄ on GaN(0001)", "method": "The line-up is the mean of 10 stacks in r²SCAN, and the insulator's edges are the median of 6 vibrating cells in dielectric-dependent PBE0. All were quenched with the learned potential PET-MAD. The channel's edges are HSE06's, with spin–orbit coupling. The code is our DFT code, but for the channel's lattice and spin–orbit shift and the permittivity, which are VASP's. The interfaces are abrupt, with no interlayer. A stack has a gap if r²SCAN gives it over 0.3 eV at its one k-point. The others are averaged in, and the barriers are unsound if they are the majority. VASP is version 6.6.1, in our patched build r9 for the channel, and our patched build r10 for the permittivity. Stacks and cells of the glass are tested by their structures, with limits of our own, and those that fail are left out of the means. A stack fails if no chain of bonds leads through its insulator, if it holds a molecule of N₂, or if it partly crystallised. A cell of the glass fails for either of the last two reasons, and also counts as partly crystallised if neighbouring cations' bond-order vectors q₆ overlap by over 0.5 on average. One with a bond between two anions is also run in r²SCAN on 2×2×2 k-points, and fails unless it has a gap of at least 0.5 eV there. Any that fail several tests are counted under only one. The method's own check against measurements was made without these tests. PET-MAD gives forces in two ways, as the gradient of its energy and by a quicker direct prediction, which needn't agree with it. The glass alone was quenched with the gradient. The stacks, and the glasses in the method's own check against measurements, were quenched with the direct forces. On average, the middles of the stacks' films are 96% as dense as the glass. The optical permittivity is from r²SCAN in VASP.", "check_against_measurements": {"summary": "Barriers for holes were compared with 18 photoemission values from three groups, mostly of simple oxides on GaN. A change of insulator within one group's values was 0.63 eV off, against 1.03 eV for predicting no change, but among the metal oxides alone it was hardly better than predicting no change. Barriers for electrons failed the same check (1.6 eV off, no better than no change), and oxynitrides, the interface's own dipole and the other properties are unchecked.", "properties": {"barrier for holes": {"bar": "missed, with an error in a change of 0.63 eV, where 0.5 was allowed and predicting no change gives 1.03", "least_change_taken_as_resolved": "0.65 eV"}}, "failed": {"barrier for electrons": "an error in a change of 1.63 eV, against a bar of 0.50 and 1.60 for predicting no change"}}, "known_limit": "Against 12 measured cases on GaN and SiC, ten of this method's conduction edges were within about 0.8 eV, as often high as low. MgO's was about 3 eV too low, and that of an oxide of Al and Ti 1.5 eV too high. So a change in the barrier for electrons between insulators was no better than predicting none.", "caveats": ["By our own rule, a cell is partly crystallised if its cations' strongest Bragg peak is over half a perfect crystal's. Glassy ones have 0.15 to 0.4 of it, and some lie between.", "The hybrid's gaps of these glasses can miss those of real films by about 2 eV either way. Silica's is 9.9 eV against a measured 8.9 (Afanas'ev and Stesmans, 2000), and MgO's barriers on GaN are 2.3 eV for holes and 0.1 for electrons, against a measured 1.2 and 2.8 (Supardan and colleagues, 2019)."], "against_photoemission": "This very pair wasn't compared. In the check's Al₂O₃ on GaN, the insulator's conduction edge over the channel's valence edge is 0.13 eV above the median of 3 series of measurements (whose values span 0.8 eV), and the barrier for holes is within 0.1 eV of the median of 2 series of measurements (whose values span 0.8 eV). This design may miss by another amount.", "percent_of_stacks_with_a_gap": 100.0, "channel_gap_ev": 3.154, "values": {"electron_barrier_ev": 2.672, "hole_barrier_ev": 1.324, "insulator_gap_ev": 7.15, "density_g_cm3": 2.856, "optical_permittivity": 2.664}, "standard_errors_of_sampling": {"electron_barrier_ev": 0.139, "hole_barrier_ev": 0.138, "insulator_gap_ev": 0.048, "density_g_cm3": 0.025, "optical_permittivity": 0.016}, "tests_of_the_structures": {"stacks": {"calculated": 10, "passed": 10}, "cells_of_the_glass": {"calculated": 6, "passed": 6}}, "definitions": "The barrier for holes is the channel's valence edge less the insulator's, and that for electrons is the insulator's conduction edge less the channel's. By our own rule, the glass's valence edge passes over one filled level for every 20 anions, which in oxides usually puts it 0.2 to 0.7 eV under the highest, and with nitrogen can put it further. Its conduction edge passes over up to as many empty levels that are spread over fewer than ten atoms.", "run_times": ["r²SCAN and HSE06 on the channel's crystal in our DFT code (4 atoms): 11 s on 16 vCPUs (Intel Xeon).", "melt and quench of the insulator on the channel with PET-MAD, 10 runs (309 atoms): 724 to 2,104 s each on 16 vCPUs (AMD EPYC, Intel Xeon).", "r²SCAN relaxation of the stack in our DFT code, 10 runs (399 atoms): 314 to 657 s each on 16 vCPUs (AMD EPYC, Intel Xeon).", "melt, quench and vibrations of the glass with PET-MAD, on its energy's gradient, 6 runs (132 atoms): 3,872 to 4,116 s each on 4 vCPUs (Intel Xeon).", "r²SCAN relaxation of the glass in our DFT code, 6 runs (132 atoms): 118 to 235 s each on 16 vCPUs (AMD EPYC).", "levels of the glass in our DFT code, once with HSE06 and twice with dielectric-dependent PBE0, 6 runs (132 atoms): 149 to 251 s each on 16 vCPUs (AMD EPYC, Intel Xeon)."]}